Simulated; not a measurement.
{"formula": "CdIn5Ga4", "space_group": "P4/mmm", "property": "electric field gradients and quadrupole couplings", "method": {"name": "r²SCAN", "program": "dft", "known_error": "In our tests on 74 crystals, 83 quadrupole couplings of various elements lay typically 10% from the measured ones, and within 25% four times in five, though small ones can be far off."}, "notes": ["The gradients are for atoms at rest. Vzz is the tensor's principal value of largest size. A coupling is the size of eQVzz/h, for the isotope's tabulated quadrupole moment Q (Stone, IAEA, INDC(NDS)-0833, 2021). A site's number counts its element's sites in the structure's order.", "Spin–orbit coupling is left out, which can move the gradients at and beside In. In our tests it moved some heavy elements' by next to nothing, and Bi's in Bi₂Se₃ by over half."], "caution": "Some of these results are doubtful; see the notes after them.", "structure": {"cell": {"a": 3.233, "c": 21.534}, "sites": [["Cd", "1a", 0, 0, 0], ["In", "1d", 0.5, 0.5, 0.5], ["In", "2h", 0.5, 0.5, 0.1073], ["In", "2h", 0.5, 0.5, 0.3038], ["Ga", "2g", 0, 0, 0.2051], ["Ga", "2g", 0, 0, 0.4021]], "relaxed_in": "r²SCAN", "starting_structure": "a calculated one from the Alexandria database"}, "values": {"sites": {"Cd": {"Vzz_1e21_V_per_m2": null}, "In1": {"Vzz_1e21_V_per_m2": null}, "In2": {"Vzz_1e21_V_per_m2": null}, "In3": {"Vzz_1e21_V_per_m2": null}, "Ga1": {"Vzz_1e21_V_per_m2": -1.15, "asymmetry": 0.0, "Vzz_axis": "along c", "isotope": "69Ga", "quadrupole_coupling_size_MHz": 4.76, "highest_NQR_line_MHz": 2.38}, "Ga2": {"Vzz_1e21_V_per_m2": -1.27, "asymmetry": 0.0, "Vzz_axis": "along c", "isotope": "69Ga", "quadrupole_coupling_size_MHz": 5.24, "highest_NQR_line_MHz": 2.62}}}, "ground_state": {"method": "r²SCAN", "program": "dft", "energy_above_hull_meV_per_atom": 88, "magnetic_order": "none"}, "notes_on_the_results": {"notes": ["In 10²¹ V/m², Vzz comes out as −0.22 (asymmetry 0.00) at Cd, −0.7 (asymmetry 0.00) at In1, +0.06 (asymmetry 0.00) at In2 and −0.24 (asymmetry 0.00) at In3. That isn't given as a value, since it changes much with the k-points.", "At Ga1, a coarser mesh of k-points changes the gradient by 12%.", "By Löwdin's projections, Ga1's p orbital along the axis of Vzz holds 0.59 electrons, and the two across it 0.57 each on average; Ga2's p orbital along the axis of Vzz holds 0.59 electrons, and the two across it 0.57 each on average. These counts move charge from anions to cations, so they compare only between sites with like neighbours, and to about 0.03 electron. So small an imbalance says little about the gradient."]}, "run_times": {"this_property": ["r²SCAN single point with electric field gradients (10 atoms, 1,764 k-points): 12 s on 16 vCPUs (AMD EPYC).", "r²SCAN single point with electric field gradients (10 atoms, 784 k-points): 26 s on 4 vCPUs (AMD EPYC).", "r²SCAN single point (10 atoms, 484 k-points): 26 s on 4 vCPUs (AMD EPYC).", "Together these used 6.7 vCPU-minutes."]}}